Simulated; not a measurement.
{"formula": "MgZnO2", "space_group": "R-3m", "property": "point defect", "of": {"defect": "interstitial Mg"}, "method": {"name": "HSE06 supercell at one k-point, with the atoms held where r²SCAN left them after a search in PBEsol, and corrected for its size", "program": "VASP 6.6.1, with our DFT code for the band gap and the permittivities, and pydefect 0.10.1 for the correction", "known_error": "This sort of defect wasn't checked systematically, but donors' levels deeper than 0.1 eV were 0.3 eV from measured ones on average, and anion vacancies' 0.5 eV."}, "notes": ["Charges from +2 to 0 were calculated, in a supercell of 80 atoms whose images lie 9.9 Å apart. There, at one mean-value k-point, away from Γ, VASP relaxed six defect structures with PBEsol, and then, with r²SCAN, the best at each charge that the defect held. A relaxation stops, often at its first step in the second functional, once it is predicted to gain under 4 meV more in the first or 8 meV in the second, and that gain is counted. One that runs out of steps may have up to 50 meV left. The size correction (after Kumagai and Oba) uses a static permittivity of 14.0 to 16.5 by axis.", "Only its likeliest places were calculated, so a lower one may have been missed. Only the nearest neighbours are listed, so longer bonds may be left out.", "The remaining notes are on the crystal's structure and ground state.", "The gap in r²SCAN is typically 20 to 30% too narrow, by our tests."], "caution": "Some of these results are doubtful; see the notes after them.", "structure": {"cell": {"a": 3.001, "c": 14.626}, "sites": [["Mg", "3a", 0, 0, 0], ["Zn", "3b", 0, 0, 0.5], ["O", "6c", 0, 0, 0.2523]], "relaxed_in": "r²SCAN", "starting_structure": "a calculated one from the Alexandria database"}, "values": {"host_band_gap_eV": 4.47, "stable_charges": [2, 1, 0], "further_charges_may_be_stable": true, "transition_levels": [{"charges": "+2/+1", "above_valence_band_eV": 4.4, "below_conduction_band_eV": 0.07, "kind": "shallow donor"}, {"charges": "+1/0", "above_valence_band_eV": 4.45, "below_conduction_band_eV": 0.02, "kind": "shallow donor"}]}, "ground_state": {"method": "r²SCAN", "program": "our DFT code", "energy_above_hull_meV_per_atom": 50, "magnetic_order": "none"}, "notes_on_the_results": {"notes": ["VASP then ran HSE06 on two of the defect's structures and on the perfect cell, with the atoms held. Those are the states that were stable in r²SCAN or might become so, and the hybrid hasn't tested any other charge. The valence-band top is the perfect cell's highest level, moved by r²SCAN's step from its k-point to the true top, and the gap of 4.5 eV is HSE06's by our DFT code.", "As the Fermi level rises through the gap, the defect's charge goes from +2 to +1, then 0. (+2/+1) is shallow: no deeper state of its electron was found, and a hydrogen-like model with a calculated band mass of 0.3 free-electron masses binds it by roughly 0.067 eV. (+1/0) is shallow: no deeper state of its electron was found, and a hydrogen-like model with a calculated band mass of 0.3 free-electron masses binds it by roughly 0.017 eV. No negative state was found to be stable in the gap.", "Counting from the valence-band top, the study from r²SCAN's energies, in the same gap, has (+2/+1) shallow, about 0.067 eV from the conduction-band bottom by a hydrogen-like model; (+1/0) shallow, about 0.017 eV from the conduction-band bottom by a hydrogen-like model.", "At a charge of +2, it has 4 O at 1.83 to 1.92 Å.", "No run was made at a negative charge, since the search stops where PBEsol shows no level of the defect's own for more electrons, so such a state isn't ruled out.", "A shallow level's depth isn't the hybrid's own, since the model takes its mass and permittivity from the study in r²SCAN. HSE06 often makes so wide a gap too narrow, by a few tenths of an eV or, in the widest, by over 2 eV, so levels may lie further from one edge or both than is given, and one just inside the true gap may be missed."]}, "run_times": {"this_property": ["Our DFT code, r²SCAN single point (4 atoms, 256 k-points): 5 s on 4 vCPUs (AMD EPYC).", "Our DFT code, HSE06 single point with band energies (4 atoms, 196 k-points, bands at 2 k-points): 9 s on 16 vCPUs (AMD EPYC).", "Our DFT code, r²SCAN single point with band energies (4 atoms, 500 k-points, bands at 4 k-points): 3 s on 4 vCPUs (AMD EPYC).", "Our DFT code, r²SCAN DFPT Γ-point phonons, permittivity and Born charges with their ground state (4 atoms, 256 k-points, further k-points of its own for the field's response): 10 s on 4 vCPUs (AMD EPYC).", "pydefect, finite-size charge corrections, 8 runs: 2 s each on 4 vCPUs (Intel Xeon), summing to 16 s.", "Its runs, timed or not, include those on the perfect crystal, and the semilocal search for the defect's structures."]}}